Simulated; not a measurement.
{"formula": "VPd8Pt2", "space_group": "C2/m", "property": "Bader charges", "method": {"name": "r²SCAN, with Bader's analysis of the density", "program": "our DFT code", "known_error": "In our tests on over 100 crystals, our DFT code's and VASP's mean charges of an element differed by 0.01 e in the median, and by about 0.3 e at most, in perchlorates, where our DFT code's match a calculation with all the electrons."}, "notes": ["Sites are numbered by element in the order of the structure's list, and are given only where an element's atoms differ by 0.05 e or more.", "A Bader charge is not an oxidation state: in a salt it's usually smaller, and in an alloy it also counts how the atoms share the space.", "Our own script averages the atoms' charges, and gives any maximum of the density on a bond between two like atoms of a non-metal or metalloid to those atoms.", "The values leave out spin–orbit coupling.", "The remaining notes are on the crystal's structure and ground state.", "r²SCAN can give a metal moments that are too large, or that the real one lacks, and can choose the wrong order."], "caution": "Some of these results are doubtful; see the notes after them.", "structure": {"cell": {"a": 14.066, "b": 3.895, "c": 6.133, "beta": 104.71}, "sites": [["V", "2a", 0, 0, 0], ["Pd", "4i", 0.0888, 0, 0.4428], ["Pd", "4i", 0.1793, 0, 0.9075], ["Pd", "4i", 0.3675, 0, 0.8256], ["Pd", "4i", 0.4557, 0, 0.2663], ["Pt", "4i", 0.2743, 0, 0.3667]], "relaxed_in": "r²SCAN", "starting_structure": "a calculated one from the Alexandria database"}, "values": {"mean_charges_e": null}, "ground_state": {"method": "r²SCAN", "program": "our DFT code", "energy_above_hull_meV_per_atom": 31, "magnetic_order": "ferrimagnetic"}, "notes_on_the_results": {"notes": ["A run for this analysis departs from the ground state's: a moment differs by 1.25 μB. So one of the two isn't converged, or they are in different states. For that reason its figures, which follow, don't count as the crystal's values.", "Bader charges, in e, as each element's mean: V +1.35, Pd −0.12 and Pt −0.20.", "Where an element's atoms differ, their charges by site are: Pd1 −0.07, Pd2 −0.07, Pd3 −0.15 and Pd4 −0.18.", "The atoms' regions have mean volumes, in Å³, of: V 9.8, Pd 14.9 and Pt 16.7."]}, "run_times": {"this_property": ["Our DFT code, r²SCAN single point with Bader charges, 2 runs (11 atoms, 640 k-points, spin-polarised): 72 to 77 s each on 16 vCPUs (AMD EPYC)."]}}